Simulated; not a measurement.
{"formula": "Sc2ZrO", "space_group": "Cmmm", "property": "Bader charges", "method": {"name": "r²SCAN, with Bader's analysis of the density", "program": "our DFT code", "known_error": "In our tests on over 100 crystals, our DFT code's and VASP's mean charges of an element differed by 0.01 e in the median, and by about 0.3 e at most, in perchlorates, where our DFT code's match a calculation with all the electrons."}, "notes": ["Sites are numbered by element in the order of the structure's list, and are given only where an element's atoms differ by 0.05 e or more.", "A Bader charge is not an oxidation state: in a salt it's usually smaller, and in an alloy it also counts how the atoms share the space.", "Our own script averages the atoms' charges, and gives any maximum of the density on a bond between two like atoms of a non-metal or metalloid to those atoms.", "Electrons between the atoms, as in an electride, count as an atom's unless the density has a maximum there."], "values": {"mean_charges_e": {"Sc": 0.94, "Zr": -0.39, "O": -1.48}, "charges_of_unlike_sites_e": {"Zr1": -0.01, "Zr2": -0.78}, "mean_basin_volumes_Å3": {"Sc": 15.7, "Zr": 28.6, "O": 11.4}}, "structure": {"cell": {"a": 5.199, "b": 8.727, "c": 6.297}, "sites": [["Sc", "8n", 0, 0.332, 0.2467], ["Zr", "2a", 0, 0, 0], ["Zr", "2d", 0, 0, 0.5], ["O", "4e", 0.25, 0.25, 0]], "relaxed_in": "r²SCAN", "starting_structure": "a calculated one from the Alexandria database"}, "ground_state": {"method": "r²SCAN", "program": "our DFT code", "energy_above_hull_meV_per_atom": 89, "magnetic_order": "none"}, "notes_on_the_results": {"notes": ["The remaining notes are on the crystal's structure and ground state.", "Another structure of this formula, one from Alexandria in space group P6_3/mmc, lies 56 meV per atom below the crystal."]}, "run_times": {"this_property": ["Our DFT code, r²SCAN single point with Bader charges (8 atoms, 600 k-points): 44 s on 4 vCPUs (AMD EPYC)."]}}